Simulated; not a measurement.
{"formula": "Mg3Pd2AgIn3", "space_group": "P-62m", "property": "relaxed structure and formation energy", "method": {"name": "r²SCAN", "program": "dft", "known_error": "On alloys and other crystals with few anions or none in our tests, it missed measured formation enthalpies by 0.05 eV per atom and volumes by 1.5% on average. Its competing phases and elements may have used any of our builds. Put on one zero, their energies agreed within 0.13 meV per atom in nine of ten, but about one magnetic run in fifty ended in another state."}, "notes": ["A learned potential took the relaxation's first steps, and DFT finished it. No distortion of lower symmetry was looked for, except any that an order of spins or orbitals brings, so the crystal may be unstable against one.", "The hull is built from a list of measured and predicted phases of these elements, in the same method. Most of those were relaxed by a learned potential and then loosely by DFT, which in a few left the potential's cell as it was.", "In our tests the cohesive energies of 22 transition metals missed by 0.4 eV per atom on average, and a compound carries its elements' errors in proportion.", "The states at the Fermi level are averaged over about 0.1 eV.", "Our list of phases has no other structure of this formula, so none was compared."], "structure": {"cell": {"a": 7.852, "c": 3.222}, "sites": [["Mg", "3f", 0.3811, 0, 0], ["Pd", "2d", "1/3", "2/3", 0.5], ["Ag", "1a", 0, 0, 0], ["In", "3g", 0.7007, 0, 0.5]], "relaxed_in": "r²SCAN", "before_relaxation": {"source": "a calculated one from the Alexandria database", "space_group": "P-62m", "cell": {"a": 7.914, "c": 3.258}, "sites": [["Mg", "3f", 0.3816, 0, 0], ["Pd", "2d", "1/3", "2/3", 0.5], ["Ag", "1a", 0, 0, 0], ["In", "3g", 0.7007, 0, 0.5]]}}, "values": {"formation_energy_eV_per_atom": -0.388, "energy_above_hull_meV_per_atom": 36, "cohesive_energy_eV_per_atom": 2.99, "band_gap_eV": 0.0, "states_at_fermi_level_per_eV_per_atom": 0.31, "unenhanced_sommerfeld_coefficient_mJ_per_K2_per_mol_of_atoms": 0.73, "density_g_per_cm3": 7.13, "volume_Å3_per_atom": 19.11, "magnetic_order": "none", "dimensions_of_bonding": 3, "is_polar": false, "nearest_neighbours_Å": {"Pd–In": 2.76, "Ag–In": 2.85, "Mg–Pd": 2.93}, "neighbours": {"Mg": "4 Pd at 2.93 Å, 6 In (2 at 2.98 and 4 at 3.17 Å), 1 Ag at 2.99 Å and 2 Mg at 3.22 Å", "Pd": "3 In at 2.76 Å, 6 Mg at 2.93 Å and 2 Pd at 3.22 Å", "Ag": "6 In at 2.85 Å, 3 Mg at 2.99 Å and 2 Ag at 3.22 Å", "In": "2 Pd at 2.76 Å, 2 Ag at 2.85 Å, 6 Mg (2 at 2.98 and 4 at 3.17 Å) and 2 In at 3.22 Å [anticuboctahedron]"}, "lowest_mixture_of_other_formulas": [{"formula": "Mg5Pd2In4", "space_group": "Pbam", "share_of_atoms": 0.381, "formation_energy_eV_per_atom": -0.38, "structure_is_from": "Alexandria"}, {"formula": "MgPd2In2", "space_group": "P-3m1", "share_of_atoms": 0.339, "formation_energy_eV_per_atom": -0.617, "structure_is_from": "Alexandria"}, {"formula": "Mg5Ag6In", "space_group": "Immm", "share_of_atoms": 0.222, "formation_energy_eV_per_atom": -0.198, "structure_is_from": "Alexandria"}, {"formula": "Pd3In7", "space_group": "Im-3m", "share_of_atoms": 0.059, "formation_energy_eV_per_atom": -0.458, "structure_is_from": "the Materials Project"}], "energy_above_that_mixture_meV_per_atom": 36}, "notes_on_the_results": {"notes": ["The formation energy is relative to hcp Mg, fcc Pd (ferromagnetic in r²SCAN, unlike the real metal; the moments lower that metal by about 10 meV per Pd atom), fcc Ag and tetragonal In.", "No lower state came from starting with parallel spins."]}, "run_times": {"relaxation_and_ground_state": ["The learned potential PET-MAD, first guess at the structure, which DFT may not use (9 atoms): 9 s on 4 vCPUs (AMD EPYC).", "r²SCAN single point, 5 runs (9 atoms): from 11 s (275 k-points, light settings) to 24 s (735 k-points) on 4 vCPUs (AMD EPYC), summing to 82 s.", "r²SCAN relaxation (9 atoms, 300 k-points, 5 steps): 22 s on 4 vCPUs (AMD EPYC).", "r²SCAN relaxation (9 atoms, 735 k-points, 5 steps): 14 s on 16 vCPUs (AMD EPYC).", "r²SCAN single point with band energies (9 atoms, 300 k-points, bands at 144 k-points): 14 s on 16 vCPUs (AMD EPYC).", "Together these used 15 vCPU-minutes."]}}